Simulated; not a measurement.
{"formula": "CaZrAu2Ga2", "space_group": "P-6m2", "property": "orbital make-up of the electronic states", "method": {"name": "r²SCAN, with Löwdin's projections of the states", "program": "our DFT code", "known_error": "In our tests on 61 crystals, our DFT code and VASP agreed within 0.05 eV on a centre and 1 point on a share nine times in ten, but another choice of orbitals often changes a share by 10 to 60% of itself, and typically moves a centre by 0.1 eV, or by 0.3 for an early metal's d and 0.7 for a metal's p."}, "notes": ["Our DFT code projects the states on free atoms' orbitals, made orthogonal by Löwdin's method, and our own script averages over energy, so counts and shares are approximate.", "A shell's centre is the mean energy of the middle 80% of its filled states, over all its element's atoms, and its marks are the means around their 10% and 90% points. Its count includes its share of the bonds, so a formally empty shell has one too.", "Energies are from the Fermi level, and states are counted down to −12 eV, or −17 for Zr 4d, Ga 4s and Ga 4p. A shell may have gaps between its marks, so its centre is a mean and needn't be a level. Weight in a distant band can pull a mark far out, and the centre too.", "Densities of states are of both spins, and are converged to about 5%, except beside narrow peaks and in dips. Those at the Fermi level are averaged over about 0.1 eV, so beside a steep edge they take in its tail.", "The rest of the states lies in shells that aren't named, such as most elements' outer s, or in no orbital, as between the atoms. Most metals' empty p shells aren't projected on, so their neighbours' counts and shares take in part of that weight.", "The empty d shell of Ca is projected on for the shares, and not for the counts.", "The d shell of Ca is wide enough to take in part of the neighbours' states, so its weight at the Fermi level can be too high.", "These states are calculated without spin–orbit coupling, which would split Au 5d."], "structure": {"cell": {"a": 4.448, "c": 7.091}, "sites": [["Ca", "1a", 0, 0, 0], ["Zr", "1b", 0, 0, 0.5], ["Au", "2h", "1/3", "2/3", 0.2788], ["Ga", "2i", "2/3", "1/3", 0.3026]], "relaxed_in": "r²SCAN", "starting_structure": "a calculated one, made by putting other elements into a structure from the Materials Project or the Crystallography Open Database and relaxing it with the learned potential PET-OMat"}, "values": {"filled_shells": {"Zr 4d": {"electrons_per_atom": 3.1, "centre_eV": -2.57, "lower_mark_eV": -6.6, "upper_mark_eV": -0.5}, "Au 5d": {"electrons_per_atom": 9.6, "centre_eV": -5.25, "lower_mark_eV": -6.1, "upper_mark_eV": -3.9}, "Ga 4s": {"electrons_per_atom": 1.3, "centre_eV": -6.84, "lower_mark_eV": -9.2, "upper_mark_eV": -2.5}, "Ga 4p": {"electrons_per_atom": 2.7, "centre_eV": -2.87, "lower_mark_eV": -6.5, "upper_mark_eV": -0.8}}, "states_at_the_fermi_level_per_eV_per_atom": 0.23, "mean_states_per_eV_per_atom_in_ranges_from_the_fermi_level": {"−1.5 to 0 eV": 0.49, "−0.3 to 0 eV": 0.23, "0 to 0.3 eV": 0.25, "0 to 1.5 eV": 0.51}, "shares_at_the_fermi_level_percent": {"Zr 4d": 47, "Ga 4p": 15, "Ca 3d": 13, "Au 5d": 6, "Ga 4s": 1, "the rest": 19}, "states_at_the_fermi_level_per_eV_per_atom_of_its_element": {"Ca 3d": 0.18, "Zr 4d": 0.64, "Au 5d": 0.039, "Ga 4s": 0.01, "Ga 4p": 0.1}}, "ground_state": {"method": "r²SCAN", "program": "our DFT code", "energy_above_hull_meV_per_atom": 0, "magnetic_order": "none"}, "notes_on_the_results": {"notes": ["Within 1.5 eV of the Fermi level the density of states, per eV and atom and averaged over about 0.1 eV, is highest (0.90) at −0.90 eV. It stays above half of that from −1.78 to −0.68 eV, which reaches beyond those 1.5 eV. Within 1.5 eV of the Fermi level it is lowest (0.20) at −0.40 eV."]}, "run_times": {"this_property": ["Our DFT code, r²SCAN single point with density of states, 2 runs (6 atoms, 405 k-points, 2,890-point k-mesh for the density of states): 44 to 48 s each on 4 vCPUs (AMD EPYC).", "Of these, the runs added for the analysis of the shells (methods run: r²SCAN) used 2.9 vCPU-minutes.", "Of these, the runs added for the analysis of the Fermi level (methods run: r²SCAN) used 3.2 vCPU-minutes.", "A calculation may also rest on runs that weren't added for it."]}}